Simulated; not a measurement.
{"formula": "Ti3MoGa", "space_group": "C2/m", "property": "magnetic ground state among collinear orders", "method": {"name": "r²SCAN", "program": "dft", "known_error": "On metals with no moment on V to Ni or in an f shell in our tests, it told rightly whether a magnet has a net moment or is an antiferromagnet in 4 of 7, gave moments to 7 of 18 that have no magnetic order, and made weak magnets' moments several times too large. Its competing phases and elements may have used any of our builds. Put on one zero, their energies agreed within 0.13 meV per atom in nine of ten, but about one magnetic run in fifty ended in another state."}, "notes": ["The moments are spins alone, and a site's is that within a sphere whose radius is about 0.4 of its atom's shortest bond.", "A label such as Ti1 counts that element's sites, in the structure's order.", "r²SCAN can give a metal moments that are too large, or that the real one lacks, and can choose the wrong order."], "caution": "Some of these results are doubtful; see the notes after them.", "values": {"magnetic_order": "antiferromagnetic", "kind_of_order_is_decided_in_this_method": true, "net_moment_μB_per_formula_unit": 0.0, "site_moments_μB": {"Ti1": [0.74, -0.74]}, "list_of_orders": [{"order": "the ground state's order (spins opposed in all of the Ti1–Ti1 pairs at 2.71 Å, none at 2.82 Å, all at 4.33 Å, none at 7.02 Å and half at 7.07 Å)", "energy_meV_per_magnetic_atom": -14.9}, {"order": "spins opposed in all of the Ti1–Ti1 pairs at 2.71 Å, none at 2.82 Å, all of the Ti3–Ti3 pairs at 3.07 Å, none of the Ti1–Ti1 pairs at 4.33 Å, all at 7.02 Å and all at 7.07 Å", "energy_meV_per_magnetic_atom": -8.2}, {"order": "spins opposed in none of the Ti1–Ti1 pairs at 2.71 Å, all at 2.82 Å, none at 4.33 Å, all at 7.02 Å and none at 7.07 Å", "energy_meV_per_magnetic_atom": -2.8}, {"order": "parallel spins", "energy_meV_per_magnetic_atom": 0}]}, "structure": {"cell": {"a": 13.579, "b": 4.303, "c": 5.519, "beta": 93.84}, "sites": [["Ti", "4i", 0.0013, 0, 0.2484], ["Ti", "4i", 0.205, 0, 0.6748], ["Ti", "4i", 0.3884, 0, 0.0262], ["Mo", "4i", 0.1942, 0, 0.1666], ["Ga", "4i", 0.3947, 0, 0.5215]], "relaxed_in": "r²SCAN", "starting_structure": "a calculated one from the Alexandria database"}, "ground_state": {"method": "r²SCAN", "program": "dft", "energy_above_hull_meV_per_atom": 74}, "notes_on_the_results": {"notes": ["By their coarse meshes of k-points, the list's energies can be several meV off.", "Spins are opposed in all of the Ti1–Ti1 pairs at 2.74 Å and in none at 2.78 Å. The spins form (1 1 −1) layers 1.7 Å apart, two up and two down.", "This is the lowest state found from 13 collinear starts. The list's distances and energies, per magnetic atom, are from rougher runs with fewer k-points, on the structure relaxed from parallel spins. With the two compared states relaxed and with the full k-points, this state lies 24 meV per magnetic atom below parallel spins. The list leaves out further states, from −0.5 up. The atoms that count as magnetic here are 1/3 of the Ti."]}}